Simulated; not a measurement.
{"series": "dissociative adsorption, as the site changes (reaction: H₂S(g) → SH* + H*; crystal: Si; face: (001)-2×1; cover of the other sites: none)", "what_changes": "the site", "about": "These values are gathered from the members' own records, and the series may have further members that aren't given here. A pair of members is compared in the methods that have both. The methods disagree on it if two put it in opposite orders, each by more than any stated margin, and it's otherwise too close to tell if one is within that margin. Signs are counted likewise. A percentage is null where the mean size is within the margin. Agreement between methods doesn't show that they're right.", "quantities": [{"quantity": "the barrier from the lowest earlier minimum on the surface to the saddle, in eV", "methods_and_checks": ["Plane-wave PAW DFT on slabs in the DFT code, with no zero-point terms. A learned potential proposed the structures, r²SCAN+rVV10 converged them, and any other method is a single point on those. This sort of step missed our check against measurements. Against 3 measured activation energies of hydrides' and HCl's sticking on Si(001) and Ge(001), with zero-point terms added and the lowest of our mechanisms for each, r²SCAN+rVV10 was off by 0.33 eV on average (98% of their mean size), and too low in each. On the same structures the error was 0.26 eV (77%) in HSE06-D3(BJ), 0.21 eV (62%) in rev-vdW-DF2, 0.19 eV (57%) in RPBE. An apparent activation energy of sticking is only a rough measure of the saddle's energy from the gas. RPBE has no dispersion term, so can put a state that dispersion binds, as it does a large adsorbed molecule, far too high. The methods' agreement is therefore also counted without it."], "members": [{"member": "at facing atoms of two dimer rows (bare Si and bare Si)", "note": "Its own record lists a doubt.", "r²SCAN+rVV10": 0.21, "HSE06-D3(BJ)": 0.29, "rev-vdW-DF2": 0.18, "RPBE": 0.23}, {"member": "at neighbouring atoms of two dimers in one row (bare Si and bare Si)", "note": "A path with no barrier was found."}, {"member": "at the two atoms of one dimer (bare Si and bare Si)", "r²SCAN+rVV10": 0.2, "HSE06-D3(BJ)": 0.24, "rev-vdW-DF2": 0.2, "RPBE": 0.18}], "agreement": {"margin": 0.03, "all methods but RPBE": {"on_each_member's_sign": {"agree": 2, "disagree": 0}, "on_each_pair's_order": {"agree": 0, "disagree": 0, "too_close_to_tell": 1}}, "all methods": {"on_each_member's_sign": {"agree": 2, "disagree": 0}, "on_each_pair's_order": {"agree": 0, "disagree": 0, "too_close_to_tell": 1}}, "HSE06-D3(BJ) against r²SCAN+rVV10": {"on_each_member's_sign": {"agree": 2, "disagree": 0}, "on_each_pair's_order": {"agree": 0, "disagree": 0, "too_close_to_tell": 1}, "mean_difference": 0.06, "mean_absolute_difference_as_percent_of_the_mean_size": 29.3, "mean_absolute_difference_in_changes_between_members_as_percent_of_their_mean_size": null}, "rev-vdW-DF2 against r²SCAN+rVV10": {"on_each_member's_sign": {"agree": 2, "disagree": 0}, "on_each_pair's_order": {"agree": 0, "disagree": 0, "too_close_to_tell": 1}, "mean_difference": -0.015, "mean_absolute_difference_as_percent_of_the_mean_size": 7.3, "mean_absolute_difference_in_changes_between_members_as_percent_of_their_mean_size": null}, "RPBE against r²SCAN+rVV10": {"on_each_member's_sign": {"agree": 2, "disagree": 0}, "on_each_pair's_order": {"agree": 0, "disagree": 0, "too_close_to_tell": 1}, "mean_difference": 0.0, "mean_absolute_difference_as_percent_of_the_mean_size": 9.8, "mean_absolute_difference_in_changes_between_members_as_percent_of_their_mean_size": null}}}, {"quantity": "the largest rise on the whole way from the reactants to the products, any desorption included, in eV", "methods_and_checks": ["Plane-wave PAW DFT on slabs in the DFT code, with no zero-point terms. A learned potential proposed the structures, r²SCAN+rVV10 converged them, and any other method is a single point on those. This sort of step missed our check against measurements. Against 3 measured activation energies of hydrides' and HCl's sticking on Si(001) and Ge(001), with zero-point terms added and the lowest of our mechanisms for each, r²SCAN+rVV10 was off by 0.33 eV on average (98% of their mean size), and too low in each. On the same structures the error was 0.26 eV (77%) in HSE06-D3(BJ), 0.21 eV (62%) in rev-vdW-DF2, 0.19 eV (57%) in RPBE. An apparent activation energy of sticking is only a rough measure of the saddle's energy from the gas. RPBE has no dispersion term, so can put a state that dispersion binds, as it does a large adsorbed molecule, far too high. The methods' agreement is therefore also counted without it."], "members": [{"member": "at facing atoms of two dimer rows (bare Si and bare Si)", "note": "Its own record lists a doubt.", "r²SCAN+rVV10": 0.21, "HSE06-D3(BJ)": 0.29, "rev-vdW-DF2": 0.18, "RPBE": 0.23}, {"member": "at neighbouring atoms of two dimers in one row (bare Si and bare Si)", "note": "A path with no barrier was found. The rise from the adsorbed complex is unknown."}, {"member": "at the two atoms of one dimer (bare Si and bare Si)", "r²SCAN+rVV10": 0.2, "HSE06-D3(BJ)": 0.24, "rev-vdW-DF2": 0.2, "RPBE": 0.18}], "agreement": {"margin": 0.03, "all methods but RPBE": {"on_each_member's_sign": {"agree": 2, "disagree": 0}, "on_each_pair's_order": {"agree": 0, "disagree": 0, "too_close_to_tell": 1}}, "all methods": {"on_each_member's_sign": {"agree": 2, "disagree": 0}, "on_each_pair's_order": {"agree": 0, "disagree": 0, "too_close_to_tell": 1}}, "HSE06-D3(BJ) against r²SCAN+rVV10": {"on_each_member's_sign": {"agree": 2, "disagree": 0}, "on_each_pair's_order": {"agree": 0, "disagree": 0, "too_close_to_tell": 1}, "mean_difference": 0.06, "mean_absolute_difference_as_percent_of_the_mean_size": 29.3, "mean_absolute_difference_in_changes_between_members_as_percent_of_their_mean_size": null}, "rev-vdW-DF2 against r²SCAN+rVV10": {"on_each_member's_sign": {"agree": 2, "disagree": 0}, "on_each_pair's_order": {"agree": 0, "disagree": 0, "too_close_to_tell": 1}, "mean_difference": -0.015, "mean_absolute_difference_as_percent_of_the_mean_size": 7.3, "mean_absolute_difference_in_changes_between_members_as_percent_of_their_mean_size": null}, "RPBE against r²SCAN+rVV10": {"on_each_member's_sign": {"agree": 2, "disagree": 0}, "on_each_pair's_order": {"agree": 0, "disagree": 0, "too_close_to_tell": 1}, "mean_difference": 0.0, "mean_absolute_difference_as_percent_of_the_mean_size": 9.8, "mean_absolute_difference_in_changes_between_members_as_percent_of_their_mean_size": null}}}, {"quantity": "the saddle's energy from the gas, in eV", "methods_and_checks": ["Plane-wave PAW DFT on slabs in the DFT code, with no zero-point terms. A learned potential proposed the structures, r²SCAN+rVV10 converged them, and any other method is a single point on those. This sort of step missed our check against measurements. Against 3 measured activation energies of hydrides' and HCl's sticking on Si(001) and Ge(001), with zero-point terms added and the lowest of our mechanisms for each, r²SCAN+rVV10 was off by 0.33 eV on average (98% of their mean size), and too low in each. On the same structures the error was 0.26 eV (77%) in HSE06-D3(BJ), 0.21 eV (62%) in rev-vdW-DF2, 0.19 eV (57%) in RPBE. An apparent activation energy of sticking is only a rough measure of the saddle's energy from the gas. RPBE has no dispersion term, so can put a state that dispersion binds, as it does a large adsorbed molecule, far too high. The methods' agreement is therefore also counted without it."], "members": [{"member": "at facing atoms of two dimer rows (bare Si and bare Si)", "note": "Its own record lists a doubt.", "r²SCAN+rVV10": -0.8, "HSE06-D3(BJ)": -0.8, "rev-vdW-DF2": -0.75, "RPBE": -0.27}, {"member": "at neighbouring atoms of two dimers in one row (bare Si and bare Si)", "note": "A path with no barrier was found."}, {"member": "at the two atoms of one dimer (bare Si and bare Si)", "r²SCAN+rVV10": -0.81, "HSE06-D3(BJ)": -0.85, "rev-vdW-DF2": -0.72, "RPBE": -0.32}], "agreement": {"margin": 0.03, "all methods but RPBE": {"on_each_member's_sign": {"agree": 2, "disagree": 0}, "on_each_pair's_order": {"agree": 0, "disagree": 0, "too_close_to_tell": 1}}, "all methods": {"on_each_member's_sign": {"agree": 2, "disagree": 0}, "on_each_pair's_order": {"agree": 0, "disagree": 0, "too_close_to_tell": 1}}, "HSE06-D3(BJ) against r²SCAN+rVV10": {"on_each_member's_sign": {"agree": 2, "disagree": 0}, "on_each_pair's_order": {"agree": 0, "disagree": 0, "too_close_to_tell": 1}, "mean_difference": -0.02, "mean_absolute_difference_as_percent_of_the_mean_size": 2.5, "mean_absolute_difference_in_changes_between_members_as_percent_of_their_mean_size": null}, "rev-vdW-DF2 against r²SCAN+rVV10": {"on_each_member's_sign": {"agree": 2, "disagree": 0}, "on_each_pair's_order": {"agree": 0, "disagree": 0, "too_close_to_tell": 1}, "mean_difference": 0.07, "mean_absolute_difference_as_percent_of_the_mean_size": 8.7, "mean_absolute_difference_in_changes_between_members_as_percent_of_their_mean_size": null}, "RPBE against r²SCAN+rVV10": {"on_each_member's_sign": {"agree": 2, "disagree": 0}, "on_each_pair's_order": {"agree": 0, "disagree": 0, "too_close_to_tell": 1}, "mean_difference": 0.51, "mean_absolute_difference_as_percent_of_the_mean_size": 63.4, "mean_absolute_difference_in_changes_between_members_as_percent_of_their_mean_size": null}}}, {"quantity": "the adsorption energy, in eV", "methods_and_checks": ["Plane-wave PAW DFT on slabs in the DFT code, with no zero-point terms. A learned potential proposed the structures, r²SCAN+rVV10 converged them, and any other method is a single point on those. This sort of step missed our check against measurements. Against 3 measured activation energies of hydrides' and HCl's sticking on Si(001) and Ge(001), with zero-point terms added and the lowest of our mechanisms for each, r²SCAN+rVV10 was off by 0.33 eV on average (98% of their mean size), and too low in each. On the same structures the error was 0.26 eV (77%) in HSE06-D3(BJ), 0.21 eV (62%) in rev-vdW-DF2, 0.19 eV (57%) in RPBE. An apparent activation energy of sticking is only a rough measure of the saddle's energy from the gas. RPBE has no dispersion term, so can put a state that dispersion binds, as it does a large adsorbed molecule, far too high. The methods' agreement is therefore also counted without it."], "members": [{"member": "at facing atoms of two dimer rows (bare Si and bare Si)", "note": "Its own record lists a doubt.", "r²SCAN+rVV10": -1.01, "HSE06-D3(BJ)": -1.09, "rev-vdW-DF2": -0.92, "RPBE": -0.5}, {"member": "at neighbouring atoms of two dimers in one row (bare Si and bare Si)", "r²SCAN+rVV10": -1.01, "HSE06-D3(BJ)": -1.09, "rev-vdW-DF2": -0.92, "RPBE": -0.49}, {"member": "at the two atoms of one dimer (bare Si and bare Si)", "r²SCAN+rVV10": -1.01, "HSE06-D3(BJ)": -1.09, "rev-vdW-DF2": -0.93, "RPBE": -0.5}], "agreement": {"margin": 0.03, "all methods but RPBE": {"on_each_member's_sign": {"agree": 3, "disagree": 0}, "on_each_pair's_order": {"agree": 0, "disagree": 0, "too_close_to_tell": 3}}, "all methods": {"on_each_member's_sign": {"agree": 3, "disagree": 0}, "on_each_pair's_order": {"agree": 0, "disagree": 0, "too_close_to_tell": 3}}, "HSE06-D3(BJ) against r²SCAN+rVV10": {"on_each_member's_sign": {"agree": 3, "disagree": 0}, "on_each_pair's_order": {"agree": 0, "disagree": 0, "too_close_to_tell": 3}, "mean_difference": -0.08, "mean_absolute_difference_as_percent_of_the_mean_size": 7.9, "mean_absolute_difference_in_changes_between_members_as_percent_of_their_mean_size": null}, "rev-vdW-DF2 against r²SCAN+rVV10": {"on_each_member's_sign": {"agree": 3, "disagree": 0}, "on_each_pair's_order": {"agree": 0, "disagree": 0, "too_close_to_tell": 3}, "mean_difference": 0.0867, "mean_absolute_difference_as_percent_of_the_mean_size": 8.6, "mean_absolute_difference_in_changes_between_members_as_percent_of_their_mean_size": null}, "RPBE against r²SCAN+rVV10": {"on_each_member's_sign": {"agree": 3, "disagree": 0}, "on_each_pair's_order": {"agree": 0, "disagree": 0, "too_close_to_tell": 3}, "mean_difference": 0.513, "mean_absolute_difference_as_percent_of_the_mean_size": 50.8, "mean_absolute_difference_in_changes_between_members_as_percent_of_their_mean_size": null}}}, {"quantity": "the reaction energy, in eV", "methods_and_checks": ["Plane-wave PAW DFT on slabs in the DFT code, with no zero-point terms. A learned potential proposed the structures, r²SCAN+rVV10 converged them, and any other method is a single point on those. This sort of step missed our check against measurements. Against 3 measured activation energies of hydrides' and HCl's sticking on Si(001) and Ge(001), with zero-point terms added and the lowest of our mechanisms for each, r²SCAN+rVV10 was off by 0.33 eV on average (98% of their mean size), and too low in each. On the same structures the error was 0.26 eV (77%) in HSE06-D3(BJ), 0.21 eV (62%) in rev-vdW-DF2, 0.19 eV (57%) in RPBE. An apparent activation energy of sticking is only a rough measure of the saddle's energy from the gas. RPBE has no dispersion term, so can put a state that dispersion binds, as it does a large adsorbed molecule, far too high. The methods' agreement is therefore also counted without it."], "members": [{"member": "at facing atoms of two dimer rows (bare Si and bare Si)", "note": "Its own record lists a doubt.", "r²SCAN+rVV10": -2.49, "HSE06-D3(BJ)": -2.4, "rev-vdW-DF2": -2.03, "RPBE": -1.65}, {"member": "at neighbouring atoms of two dimers in one row (bare Si and bare Si)", "r²SCAN+rVV10": -2.5, "HSE06-D3(BJ)": -2.43, "rev-vdW-DF2": -2.07, "RPBE": -1.72}, {"member": "at the two atoms of one dimer (bare Si and bare Si)", "r²SCAN+rVV10": -2.66, "HSE06-D3(BJ)": -2.65, "rev-vdW-DF2": -2.41, "RPBE": -2.02}], "agreement": {"margin": 0.03, "all methods but RPBE": {"on_each_member's_sign": {"agree": 3, "disagree": 0}, "on_each_pair's_order": {"agree": 2, "disagree": 0, "too_close_to_tell": 1}}, "all methods": {"on_each_member's_sign": {"agree": 3, "disagree": 0}, "on_each_pair's_order": {"agree": 2, "disagree": 0, "too_close_to_tell": 1}}, "HSE06-D3(BJ) against r²SCAN+rVV10": {"on_each_member's_sign": {"agree": 3, "disagree": 0}, "on_each_pair's_order": {"agree": 2, "disagree": 0, "too_close_to_tell": 1}, "mean_difference": 0.0567, "mean_absolute_difference_as_percent_of_the_mean_size": 2.2, "mean_absolute_difference_in_changes_between_members_as_percent_of_their_mean_size": 47.1}, "rev-vdW-DF2 against r²SCAN+rVV10": {"on_each_member's_sign": {"agree": 3, "disagree": 0}, "on_each_pair's_order": {"agree": 2, "disagree": 0, "too_close_to_tell": 1}, "mean_difference": 0.38, "mean_absolute_difference_as_percent_of_the_mean_size": 14.9, "mean_absolute_difference_in_changes_between_members_as_percent_of_their_mean_size": 123.5}, "RPBE against r²SCAN+rVV10": {"on_each_member's_sign": {"agree": 3, "disagree": 0}, "on_each_pair's_order": {"agree": 2, "disagree": 0, "too_close_to_tell": 1}, "mean_difference": 0.753, "mean_absolute_difference_as_percent_of_the_mean_size": 29.5, "mean_absolute_difference_in_changes_between_members_as_percent_of_their_mean_size": 117.6}}}]}